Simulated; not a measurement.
{"series": "recombinative desorption, as the reaction changes (crystal: In₀.₂₅Ga₀.₇₅N; face: (0001); cover of the other sites: H; site: two neighbouring top atoms)", "what_changes": "the reaction", "about": "These values are gathered from the members' own records, and the series may have further members that aren't given here. A pair of members is compared in the methods that have both. The methods disagree on it if two put it in opposite orders, each by more than any stated margin, and it's otherwise too close to tell if one is within that margin. Signs are counted likewise. A percentage is null where the mean size is within the margin. Agreement between methods doesn't show that they're right.", "quantities": [{"quantity": "the barrier from the lowest earlier minimum on the surface to the saddle, in eV", "methods_and_checks": ["Plane-wave PAW DFT on slabs in the DFT code, with no zero-point terms. A learned potential proposed the structures, r²SCAN+rVV10 converged them, and any other method is a single point on those. This sort of step missed our check against measurements. Against 6 measured barriers to the desorption of H₂ from Si, Ge and diamond, and of HCl and HBr from Ge, with zero-point terms added and the lowest of our mechanisms for each, r²SCAN+rVV10 was off by 0.33 eV on average (15% of their mean size), and too high in 4. On the same structures the error was 0.34 eV (15%) in HSE06-D3(BJ), 0.43 eV (19%) in rev-vdW-DF2, 0.49 eV (21%) in RPBE. Of 8 differences over 0.3 eV between those cases, r²SCAN+rVV10 had the right sign in 8, and was off by 0.63 eV (39%) on average. Most of the references rest on desorption peaks with an assumed prefactor, and are uncertain by about 15%. The largest misses, on diamond, are each for one mechanism. RPBE has no dispersion term, so can put a state that dispersion binds, as it does a large adsorbed molecule, far too high. The methods' agreement is therefore also counted without it."], "members": [{"member": "CH₃* + H* → CH₄(g), at two neighbouring top atoms (Ga–CH₃ and Ga–H), with one top atom in four uncovered", "r²SCAN+rVV10": 2.46, "HSE06-D3(BJ)": 2.56, "rev-vdW-DF2": 2.25, "RPBE": 2.28}, {"member": "H* + H* → H₂(g), at two neighbouring top atoms (Ga–H and Ga–H), with one top atom in four uncovered", "r²SCAN+rVV10": 2.44, "HSE06-D3(BJ)": 2.57, "rev-vdW-DF2": 2.24, "RPBE": 2.16}, {"member": "NH₂* + H* → NH₃(g), at two neighbouring top atoms (Ga–NH₂ and Ga–H), with one top atom in four uncovered", "note": "Its own record lists a doubt.", "r²SCAN+rVV10": 1.52, "HSE06-D3(BJ)": 1.6, "rev-vdW-DF2": 1.34, "RPBE": 1.29}], "agreement": {"margin": 0.03, "all methods but RPBE": {"on_each_member's_sign": {"agree": 3, "disagree": 0}, "on_each_pair's_order": {"agree": 2, "disagree": 0, "too_close_to_tell": 1}}, "all methods": {"on_each_member's_sign": {"agree": 3, "disagree": 0}, "on_each_pair's_order": {"agree": 2, "disagree": 0, "too_close_to_tell": 1}}, "HSE06-D3(BJ) against r²SCAN+rVV10": {"on_each_member's_sign": {"agree": 3, "disagree": 0}, "on_each_pair's_order": {"agree": 2, "disagree": 0, "too_close_to_tell": 1}, "mean_difference": 0.103, "mean_absolute_difference_as_percent_of_the_mean_size": 4.8, "mean_absolute_difference_in_changes_between_members_as_percent_of_their_mean_size": 5.3}, "rev-vdW-DF2 against r²SCAN+rVV10": {"on_each_member's_sign": {"agree": 3, "disagree": 0}, "on_each_pair's_order": {"agree": 2, "disagree": 0, "too_close_to_tell": 1}, "mean_difference": -0.197, "mean_absolute_difference_as_percent_of_the_mean_size": 9.2, "mean_absolute_difference_in_changes_between_members_as_percent_of_their_mean_size": 3.2}, "RPBE against r²SCAN+rVV10": {"on_each_member's_sign": {"agree": 3, "disagree": 0}, "on_each_pair's_order": {"agree": 2, "disagree": 0, "too_close_to_tell": 1}, "mean_difference": -0.23, "mean_absolute_difference_as_percent_of_the_mean_size": 10.7, "mean_absolute_difference_in_changes_between_members_as_percent_of_their_mean_size": 10.6}}}, {"quantity": "the largest rise on the whole way from the reactants to the products, any desorption included, in eV", "methods_and_checks": ["Plane-wave PAW DFT on slabs in the DFT code, with no zero-point terms. A learned potential proposed the structures, r²SCAN+rVV10 converged them, and any other method is a single point on those. This sort of step missed our check against measurements. Against 6 measured barriers to the desorption of H₂ from Si, Ge and diamond, and of HCl and HBr from Ge, with zero-point terms added and the lowest of our mechanisms for each, r²SCAN+rVV10 was off by 0.33 eV on average (15% of their mean size), and too high in 4. On the same structures the error was 0.34 eV (15%) in HSE06-D3(BJ), 0.43 eV (19%) in rev-vdW-DF2, 0.49 eV (21%) in RPBE. Of 8 differences over 0.3 eV between those cases, r²SCAN+rVV10 had the right sign in 8, and was off by 0.63 eV (39%) on average. Most of the references rest on desorption peaks with an assumed prefactor, and are uncertain by about 15%. The largest misses, on diamond, are each for one mechanism. RPBE has no dispersion term, so can put a state that dispersion binds, as it does a large adsorbed molecule, far too high. The methods' agreement is therefore also counted without it."], "members": [{"member": "CH₃* + H* → CH₄(g), at two neighbouring top atoms (Ga–CH₃ and Ga–H), with one top atom in four uncovered", "r²SCAN+rVV10": 2.46, "HSE06-D3(BJ)": 2.56, "rev-vdW-DF2": 2.25, "RPBE": 2.28}, {"member": "H* + H* → H₂(g), at two neighbouring top atoms (Ga–H and Ga–H), with one top atom in four uncovered", "r²SCAN+rVV10": 2.44, "HSE06-D3(BJ)": 2.57, "rev-vdW-DF2": 2.24, "RPBE": 2.16}, {"member": "NH₂* + H* → NH₃(g), at two neighbouring top atoms (Ga–NH₂ and Ga–H), with one top atom in four uncovered", "note": "Its own record lists a doubt.", "r²SCAN+rVV10": 2.77, "HSE06-D3(BJ)": 2.82, "rev-vdW-DF2": 2.32, "RPBE": 1.74}], "agreement": {"margin": 0.03, "all methods but RPBE": {"on_each_member's_sign": {"agree": 3, "disagree": 0}, "on_each_pair's_order": {"agree": 2, "disagree": 0, "too_close_to_tell": 1}}, "all methods": {"on_each_member's_sign": {"agree": 3, "disagree": 0}, "on_each_pair's_order": {"agree": 0, "disagree": 2, "too_close_to_tell": 1}}, "HSE06-D3(BJ) against r²SCAN+rVV10": {"on_each_member's_sign": {"agree": 3, "disagree": 0}, "on_each_pair's_order": {"agree": 2, "disagree": 0, "too_close_to_tell": 1}, "mean_difference": 0.0933, "mean_absolute_difference_as_percent_of_the_mean_size": 3.7, "mean_absolute_difference_in_changes_between_members_as_percent_of_their_mean_size": 24.2}, "rev-vdW-DF2 against r²SCAN+rVV10": {"on_each_member's_sign": {"agree": 3, "disagree": 0}, "on_each_pair's_order": {"agree": 2, "disagree": 0, "too_close_to_tell": 1}, "mean_difference": -0.287, "mean_absolute_difference_as_percent_of_the_mean_size": 11.2, "mean_absolute_difference_in_changes_between_members_as_percent_of_their_mean_size": 75.8}, "RPBE against r²SCAN+rVV10": {"on_each_member's_sign": {"agree": 3, "disagree": 0}, "on_each_pair's_order": {"agree": 0, "disagree": 2, "too_close_to_tell": 1}, "mean_difference": -0.497, "mean_absolute_difference_as_percent_of_the_mean_size": 19.4, "mean_absolute_difference_in_changes_between_members_as_percent_of_their_mean_size": 257.6}}}, {"quantity": "the reaction energy, in eV", "methods_and_checks": ["Plane-wave PAW DFT on slabs in the DFT code, with no zero-point terms. A learned potential proposed the structures, r²SCAN+rVV10 converged them, and any other method is a single point on those. This sort of step missed our check against measurements. Against 6 measured barriers to the desorption of H₂ from Si, Ge and diamond, and of HCl and HBr from Ge, with zero-point terms added and the lowest of our mechanisms for each, r²SCAN+rVV10 was off by 0.33 eV on average (15% of their mean size), and too high in 4. On the same structures the error was 0.34 eV (15%) in HSE06-D3(BJ), 0.43 eV (19%) in rev-vdW-DF2, 0.49 eV (21%) in RPBE. Of 8 differences over 0.3 eV between those cases, r²SCAN+rVV10 had the right sign in 8, and was off by 0.63 eV (39%) on average. Most of the references rest on desorption peaks with an assumed prefactor, and are uncertain by about 15%. The largest misses, on diamond, are each for one mechanism. RPBE has no dispersion term, so can put a state that dispersion binds, as it does a large adsorbed molecule, far too high. The methods' agreement is therefore also counted without it."], "members": [{"member": "CH₃* + H* → CH₄(g), at two neighbouring top atoms (Ga–CH₃ and Ga–H), with one top atom in four uncovered", "r²SCAN+rVV10": 2.07, "HSE06-D3(BJ)": 2.19, "rev-vdW-DF2": 1.66, "RPBE": 1.18}, {"member": "H* + H* → H₂(g), at two neighbouring top atoms (Ga–H and Ga–H), with one top atom in four uncovered", "r²SCAN+rVV10": 2.27, "HSE06-D3(BJ)": 2.45, "rev-vdW-DF2": 2.03, "RPBE": 1.79}, {"member": "NH₂* + H* → NH₃(g), at two neighbouring top atoms (Ga–NH₂ and Ga–H), with one top atom in four uncovered", "note": "Its own record lists a doubt. In rev-vdW-DF2 and RPBE another of its products lies lower.", "r²SCAN+rVV10": 2.68, "HSE06-D3(BJ)": 2.78, "rev-vdW-DF2": 2.41, "RPBE": 1.8}], "agreement": {"margin": 0.03, "all methods but RPBE": {"on_each_member's_sign": {"agree": 3, "disagree": 0}, "on_each_pair's_order": {"agree": 3, "disagree": 0}}, "all methods": {"on_each_member's_sign": {"agree": 3, "disagree": 0}, "on_each_pair's_order": {"agree": 2, "disagree": 0, "too_close_to_tell": 1}}, "HSE06-D3(BJ) against r²SCAN+rVV10": {"on_each_member's_sign": {"agree": 3, "disagree": 0}, "on_each_pair's_order": {"agree": 3, "disagree": 0}, "mean_difference": 0.133, "mean_absolute_difference_as_percent_of_the_mean_size": 5.7, "mean_absolute_difference_in_changes_between_members_as_percent_of_their_mean_size": 13.1}, "rev-vdW-DF2 against r²SCAN+rVV10": {"on_each_member's_sign": {"agree": 3, "disagree": 0}, "on_each_pair's_order": {"agree": 3, "disagree": 0}, "mean_difference": -0.307, "mean_absolute_difference_as_percent_of_the_mean_size": 13.1, "mean_absolute_difference_in_changes_between_members_as_percent_of_their_mean_size": 27.9}, "RPBE against r²SCAN+rVV10": {"on_each_member's_sign": {"agree": 3, "disagree": 0}, "on_each_pair's_order": {"agree": 2, "disagree": 0, "too_close_to_tell": 1}, "mean_difference": -0.75, "mean_absolute_difference_as_percent_of_the_mean_size": 32.1, "mean_absolute_difference_in_changes_between_members_as_percent_of_their_mean_size": 67.2}}}]}